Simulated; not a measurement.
{"formula": "SrZn2(AsO4)2", "space_group": "P2_1/c", "property": "point defect", "of": {"defect": "La on Sr's site"}, "method": {"name": "HSE06 supercell at one k-point, with the atoms held where r²SCAN left them after a search in PBEsol, and corrected for its size", "program": "VASP 6.6.1, with our DFT code for the band gap and the permittivities, and pydefect 0.10.1 for the correction", "known_error": "Twenty donors' levels were 0.13 eV from measured ones on average, but the eight deeper than 0.1 eV were 0.3 off and the worst 1.2."}, "notes": ["Charges from +1 to −1 were calculated, in a supercell of 104 atoms whose images lie 12.4 Å apart. There, at one mean-value k-point, away from Γ, VASP relaxed eleven defect structures with PBEsol, and then, with r²SCAN, the best at each charge that the defect held. A relaxation stops, often at its first step in the second functional, once it is predicted to gain under 4 meV more in the first or 8 meV in the second, and that gain is counted. One that runs out of steps may have up to 50 meV left. The size correction (after Kumagai and Oba) uses a static permittivity of 7.1 to 7.6 by axis.", "This La has its usual valence at a charge of +1, so at −1 the last electrons may be trapped on the host's atoms beside it. Only the nearest neighbours are listed, so longer bonds may be left out.", "The remaining notes are on the crystal's structure and ground state.", "The gap in r²SCAN is typically 20 to 30% too narrow, by our tests."], "caution": "Some of these results are doubtful; see the notes after them.", "values": {"host_band_gap_eV": 5.08, "stable_charges": null, "transition_levels": [{"charges": "+1/-1", "above_valence_band_eV": null, "below_conduction_band_eV": null}]}, "structure": {"cell": {"a": 8.597, "b": 9.753, "c": 9.278, "beta": 92.06}, "sites": [["Sr", "4e", 0.2487, 0.0834, 0.1149], ["Zn", "4e", 0.0769, 0.6851, 0.0485], ["Zn", "4e", 0.4276, 0.0735, 0.7217], ["As", "4e", 0.0595, 0.0827, 0.7512], ["As", "4e", 0.4503, 0.7033, 0.062], ["O", "4e", 0.0195, 0.0647, 0.312], ["O", "4e", 0.0607, 0.6255, 0.6151], ["O", "4e", 0.0693, 0.2002, 0.6189], ["O", "4e", 0.2382, 0.0664, 0.8324], ["O", "4e", 0.2832, 0.6322, 0.0002], ["O", "4e", 0.4164, 0.2056, 0.5677], ["O", "4e", 0.4283, 0.6331, 0.6186], ["O", "4e", 0.4746, 0.1037, 0.3025]], "relaxed_in": "r²SCAN", "starting_structure": "a measured one from the Crystallography Open Database"}, "ground_state": {"method": "r²SCAN", "program": "our DFT code", "energy_above_hull_meV_per_atom": 0, "magnetic_order": "none"}, "notes_on_the_results": {"notes": ["VASP then ran HSE06 on three of the defect's structures and on the perfect cell, with the atoms held. Those are the states that were stable in r²SCAN or might become so, with any other spin that lay lowest in PBEsol but that neither of the two could hold, and the hybrid hasn't tested any other charge. The valence-band top is the perfect cell's highest level, moved by r²SCAN's step from its k-point to the true top, and the gap of 5.1 eV is HSE06's by our DFT code.", "As the Fermi level rises through the gap, the defect's charge seems to go from +1 to −1. (+1/−1) isn't settled: at a charge of 0, the study in r²SCAN, with self-interaction taken out, traps its electron, and the hybrid binds it less than that study does, and by under 0.6 eV if at all, on a structure from that study. Whatever that state's energy, the charges +1 and −1 cross 4.28 eV above the valence-band top and 0.80 eV below the conduction-band bottom, so the donor level is at least that deep. The charge of −1 may not be stable at all, since the state at a charge of 0 may lie lower.", "Counting from the valence-band top, the study from r²SCAN's energies, in the same gap, has (+1/0) at 3.93 eV; (0/−1) unsettled at 4.28 eV. That study's energy at a charge of 0 isn't plain r²SCAN's, whose self-interaction tends to spread a carrier. The trapped electron's energy is taken from its orbital, as calculated in the same structure without that carrier. Not all of that study's levels are settled.", "At a charge of +1, it has 7 O at 2.47 to 2.64 Å, where Sr had 7 O at 2.56 to 2.74 Å. At a charge of −1, it has 6 O at 2.11 to 2.63 Å, where Sr had 7 O at 2.56 to 2.74 Å (of which 1 O is now 2.84 Å away), and lies 0.3 Å off the site, and 2 O atoms have moved 0.8 Å off their sites.", "With self-interaction taken out, the study in r²SCAN traps an electron 1.15 eV from the conduction-band bottom, at a charge of 0. Methods can differ by half an eV or more on such a carrier, even on one structure.", "Where La has a partly filled d or f shell, its levels are less sure, since its structures and spins come from semilocal functionals, and a hybrid too can misplace such a shell. At a charge of −1 the extra electrons spread widely from each of the search's usual starting structures that settled in PBEsol, whose conduction band lies too low. So four distorted starting structures were relaxed again at a k-point where that band lies 0.46 eV higher. The lowest structure that kept those electrons localised was relaxed in r²SCAN at the usual k-point, and kept them there too.", "These further numbers aren't settled. A state at a charge of 0 isn't counted, since a carrier is bound less than in r²SCAN with its self-interaction taken out. If it is counted, then by HSE06's own states, at +1, 0 and −1, the metastable (+1/0) lies 0.28 eV below the conduction-band bottom.", "HSE06 often makes so wide a gap too narrow, by a few tenths of an eV or, in the widest, by over 2 eV, so levels may lie further from one edge or both than is given, and one just inside the true gap may be missed."]}, "run_times": {"this_property": ["Our DFT code, r²SCAN single point (52 atoms, 16 k-points): 14 s on 16 vCPUs (AMD EPYC).", "Our DFT code, HSE06 single point (52 atoms, 8 k-points): 3.6 min on 32 vCPUs (AMD EPYC).", "Our DFT code, r²SCAN single point with band energies (52 atoms, 36 k-points, bands at 4 k-points): 24 s on 16 vCPUs (AMD EPYC).", "Our DFT code, r²SCAN DFPT Γ-point phonons, permittivity and Born charges with their ground state (52 atoms, 16 k-points, further k-points of its own for the field's response): 5.8 min on 16 vCPUs (AMD EPYC).", "pydefect, finite-size charge corrections, 18 runs: 2 to 3 s each on 4 vCPUs, summing to 46 s.", "Its runs, timed or not, include those on the perfect crystal, and the semilocal search for the defect's structures."]}}